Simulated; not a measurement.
{"formula": "LiTaO3", "space_group": "R3c", "property": "the gap and the moments in a hybrid functional", "method": {"name": "a hybrid functional, starting from the crystal as relaxed in r²SCAN", "program": "dft", "settings": {"hybrid": "r2SCAN0"}, "run_in": "r²SCAN0", "as_run": ["The DFT code calculated the crystal as relaxed in r²SCAN, with no atom moved, in r²SCAN0, which has 25% exact exchange at every range, with the rest of exchange and correlation from r²SCAN."], "in_general": "Bands and any moments are made self-consistent in the hybrid from the ground state's magnetic order, with atoms held and without spin–orbit coupling. The less a crystal screens, the more exact exchange it needs. In our tests against 125 nonmagnetic solids' measured gaps, HSE06 was mostly nearer where PBE0 gave under 5 eV, which averaged 0.5 too wide. PBE0 was nearer above. Beyond 6.5 eV both fell short. The DFT code gives the levels and the moments, and our own scripts find the band edges among them."}, "notes": ["The DFT code calculated the crystal as relaxed in r²SCAN, with no atom moved, in r²SCAN0, which has 25% exact exchange at every range, with the rest of exchange and correlation from r²SCAN."], "values": {"band_gap_by_r²SCAN0_in_eV": 6.52}, "structure": {"cell": {"a": 5.136, "c": 13.8}, "sites": [["Li", "6a", 0, 0, 0], ["Ta", "6a", 0, 0, 0.2168], ["O", "18b", 0.0471, 0.3437, 0.2856]], "relaxed_in": "r²SCAN", "starting_structure": "a measured one from the Crystallography Open Database"}, "notes_on_the_results": {"notes": ["Band gap (r²SCAN0): 6.52 eV, indirect, from a point near k = (0.01, 0.03, 0.47) to Γ. At their nearest, the two edges' k-points lie 0.22 Å⁻¹ apart. The least direct gap is 6.54 eV, at Γ. r²SCAN's own gap is 4.36 eV, and its least direct gap is 4.39 eV. Here k is in the reciprocal axes of the conventional cell."]}, "run_times": {"this_calculation": ["r²SCAN0 single point with band energies (10 atoms, 4×4×4 k-mesh, bands at 3 k-points): 9 s on 16 vCPUs (AMD EPYC)."]}}